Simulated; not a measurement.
{"formula": "TiNiP", "space_group": "Pnma", "property": "surface energy and work function", "of": {"face": "(2 1 0)", "termination": "P, with Ti at 0.21 Å beneath it as cut"}, "method": {"name": "r²SCAN on a slab", "program": "dft", "known_error": "In our r²SCAN tests, work functions were 0.2 eV too low on average and up to 0.7 (37 faces of 16 crystals), and five elements' mean surface energies within 21% of measurement; compounds' are untested."}, "notes": ["The slab has no spin, so any moment that Ni would take up at the face is left out.", "The surface stress is rough: in our test on one face of a metal, it went from 0.8 to 1.9 N/m with the mesh and the thickness.", "The slab is bare and stoichiometric. A learned potential (PET-OMat) chose its cut and starting positions, from which r²SCAN relaxed it. A reconstruction may have been missed, and no other thickness was tried."], "caution": "The crystal's structure or ground state is in some doubt; see the notes after the results.", "structure": {"cell": {"a": 6.039, "b": 3.555, "c": 6.88}, "sites": [["Ti", "4c", 0.025, 0.25, 0.1756], ["Ni", "4c", 0.1474, 0.25, 0.5641], ["P", "4c", 0.2701, 0.25, 0.878]], "relaxed_in": "r²SCAN", "starting_structure": "a calculated one from the Materials Project", "slab": {"atoms": 60, "thickness_A": 11.5, "surface_cell": {"a": 6.88, "b": 9.33, "gamma": 90.0}}}, "values": {"surface_energy_J_per_m2": 1.63, "work_function_eV": 4.3, "tensile_surface_stress_averaged_over_directions_N_per_m": 3.0, "outer_atoms_move_out_from_slab_middle_A": {"P": 0.01}}, "ground_state": {"method": "r²SCAN", "program": "dft", "energy_above_hull_meV_per_atom": 0, "magnetic_order": "none"}, "notes_on_the_results": {"notes": ["The cut breaks 18.7 Ti–Ni (2.73 to 2.81 Å), 12.5 Ni–P (2.25 to 2.31 Å), 12.5 Ti–P (2.54 to 2.57 Å), 9.3 Ti–Ti (3.01 to 3.19 Å) and 3.1 Ni–Ni (2.67 Å) bonds per nm², for the two new faces together.", "The remaining notes are on the crystal's structure and ground state.", "Learned potentials relaxed some other structures of this formula and put them higher, and DFT didn't calculate them, so one may still be lower."]}, "run_times": {"this_property": ["The learned potential PET-OMat, first guess at the structure, which DFT may not use (12 atoms): 10 s on 4 vCPUs (AMD EPYC).", "The learned potential PET-OMat, screening and relaxations of candidate slabs, 3 runs (at most 112 atoms): from 38 s (1 face) to 2.8 min (13 faces) on 16 vCPUs (AMD EPYC), summing to 4.1 min.", "r²SCAN relaxation in a fixed cell, 4 runs (cell with vacuum, 5 steps): from 23 s (24 atoms, 66 k-points) to 79 s (60 atoms, 24 k-points) on 16 vCPUs (AMD EPYC), summing to 2.7 min.", "r²SCAN single point, 7 runs: from 16 s (12 atoms, 1,408 k-points) to 84 s (60 atoms, 48 k-points, cell with vacuum) on 16 vCPUs (AMD EPYC), summing to 3.9 min.", "Together these used 2.9 vCPU-hours.", "These runs were for 4 cuts of its faces together."]}}